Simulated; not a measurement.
{"material": "amorphous Dy₁O₀.₉₁N₀.₃₉ on 4H-SiC", "family": "amorphous insulators on GaN and silicon carbide", "design": {"channel": "4H-SiC", "host": "Dy", "guest": null, "share": 0.4, "nitrogen": 0.3}, "what": "one periodic stack of amorphous Dy₁O₀.₉₁N₀.₃₉ and 4H-SiC(0001), with two interfaces", "formula": "Dy41C120H24N19O45Si120", "method": "Quenched from the melt with the learned potential PET-MAD, and partly relaxed in r²SCAN (our DFT code) with the channel's inner planes held. The barriers use this stack's line-up, HSE06 edges for the channel, and dielectric-dependent PBE0 edges for the vibrating glass. The channel is two mirrored halves, whose backs are capped with hydrogen and face each other across a gap.", "check_against_measurements": {"summary": "Barriers for holes were compared with 18 photoemission values from three groups, mostly of simple oxides on GaN. A change of insulator within one group's values was 0.63 eV off, against 1.03 eV for predicting no change, but among the metal oxides alone it was hardly better than predicting no change. Barriers for electrons failed the same check (1.6 eV off, no better than no change), and oxynitrides, the interface's own dipole and the other properties are unchecked.", "properties": {"barrier for holes": {"bar": "missed, with an error in a change of 0.63 eV, where 0.5 was allowed and predicting no change gives 1.03", "least_change_taken_as_resolved": "0.65 eV"}}, "failed": {"barrier for electrons": "an error in a change of 1.63 eV, against a bar of 0.50 and 1.60 for predicting no change"}}, "known_limit": "Against 12 measured cases on GaN and SiC, ten of this method's conduction edges were within about 0.8 eV, as often high as low. MgO's was about 3 eV too low, and that of an oxide of Al and Ti 1.5 eV too high. So a change in the barrier for electrons between insulators was no better than predicting none. Where our DFT code holds a lanthanide's 4f shell in the core, it uses pslibrary's PAW files with an added f projector. That projector was set by agreement with VASP, so a repeat in VASP isn't wholly independent.", "caveats": ["The learned potential treated Dy as Y. DFT has Dy with its 4f shell in the core, so the edges leave out any 4f levels.", "By our own rule, a cell is partly crystallised if its cations' strongest Bragg peak is over half a perfect crystal's. Glassy ones have 0.15 to 0.4 of it, and some lie between.", "The hybrid's gaps of these glasses can miss those of real films by about 2 eV either way. Silica's is 9.9 eV against a measured 8.9 (Afanas'ev and Stesmans, 2000), and MgO's barriers on GaN are 2.3 eV for holes and 0.1 for electrons, against a measured 1.2 and 2.8 (Supardan and colleagues, 2019)."], "quench_ps": 13.8, "partly_crystallised": false, "strongest_bragg_peak_of_the_cations": 0.485, "barriers_ev": {"electrons": -0.164, "holes": 0.247}, "r2scan_gap_at_one_k_point_ev": 1.184, "largest_force_left_ev_angstrom": 0.044, "structure_from_learned_potential": {"lattice_angstrom": [[9.228, 5.328, 0.0], [-9.228, 5.328, 0.0], [0.0, 0.0, 47.88]], "sites_fractional": [["Si", 0.0007, 0.508, 0.5724], ["Si", 0.1686, 0.8422, 0.5733], ["Si", 0.0029, 0.0061, 0.5706], ["Si", 0.1691, 0.3367, 0.5699], ["Si", 0.3313, 0.6705, 0.5741], ["Si", 0.3352, 0.1796, 0.5731], ["Si", 0.5036, 0.5049, 0.5736], ["Si", 0.6629, 0.8358, 0.5736], ["Si", 0.5032, 0.0053, 0.5727], ["Si", 0.6682, 0.3379, 0.5731], ["Si", 0.8327, 0.6773, 0.5724], ["Si", 0.843, 0.1737, 0.5768], ["C", 0.1682, 0.6735, 0.56], ["C", 0.3362, 0.0079, 0.5602], ["C", 0.1671, 0.1714, 0.5575], ["C", 0.337, 0.5064, 0.5601], ["C", 0.4974, 0.8354, 0.5598], ["C", 0.5048, 0.3407, 0.5591], ["C", 0.6653, 0.6717, 0.5592], ["C", 0.8322, 0.0035, 0.5603], ["C", 0.6725, 0.1717, 0.5608], ["C", 0.8334, 0.5067, 0.56], ["C", 0.0023, 0.8381, 0.5587], ["C", 0.0015, 0.34, 0.5598], ["Si", 0.1672, 0.6681, 0.5202], ["Si", 0.3338, 0.0014, 0.5204], ["Si", 0.1668, 0.1674, 0.519], ["Si", 0.334, 0.501, 0.52], ["Si", 0.4993, 0.8333, 0.5202], ["Si", 0.5012, 0.3347, 0.52], ["Si", 0.6662, 0.6674, 0.52], ["Si", 0.8324, 0.0008, 0.5205], ["Si", 0.6681, 0.1675, 0.5207], ["Si", 0.8329, 0.501, 0.5202], ["Si", 0.0005, 0.8338, 0.5196], ["Si", 0.9997, 0.3336, 0.5201], ["C", 0.1667, 0.5, 0.5067], ["C", 0.3333, 0.8333, 0.5067], ["C", 0.1667, 1.0, 0.5067], ["C", 0.3333, 0.3333, 0.5067], ["C", 0.5, 0.6667, 0.5067], ["C", 0.5, 0.1667, 0.5067], ["C", 0.6667, 0.5, 0.5067], ["C", 0.8333, 0.8333, 0.5067], ["C", 0.6667, 1.0, 0.5067], ["C", 0.8333, 0.3333, 0.5067], ["C", 0.0, 0.6667, 0.5067], ["C", 0.0, 0.1667, 0.5067], ["Si", 0.1667, 0.5, 0.4672], ["Si", 0.3333, 0.8333, 0.4672], ["Si", 0.1667, 1.0, 0.4672], ["Si", 0.3333, 0.3333, 0.4672], ["Si", 0.5, 0.6667, 0.4672], ["Si", 0.5, 0.1667, 0.4672], ["Si", 0.6667, 0.5, 0.4672], ["Si", 0.8333, 0.8333, 0.4672], ["Si", 0.6667, 1.0, 0.4672], ["Si", 0.8333, 0.3333, 0.4672], ["Si", 0.0, 0.6667, 0.4672], ["Si", 0.0, 0.1667, 0.4672], ["C", 0.1667, 0.6667, 0.454], ["C", 0.3333, 0.0, 0.454], ["C", 0.1667, 0.1667, 0.454], ["C", 0.3333, 0.5, 0.454], ["C", 0.5, 0.8333, 0.454], ["C", 0.5, 0.3333, 0.454], ["C", 0.6667, 0.6667, 0.454], ["C", 0.8333, 0.0, 0.454], ["C", 0.6667, 0.1667, 0.454], ["C", 0.8333, 0.5, 0.454], ["C", 0.0, 0.8333, 0.454], ["C", 0.0, 0.3333, 0.454], ["Si", 0.1667, 0.6667, 0.4146], ["Si", 0.3333, 0.0, 0.4146], ["Si", 0.1667, 0.1667, 0.4146], ["Si", 0.3333, 0.5, 0.4146], ["Si", 0.5, 0.8333, 0.4146], ["Si", 0.5, 0.3333, 0.4146], ["Si", 0.6667, 0.6667, 0.4146], ["Si", 0.8333, 0.0, 0.4146], ["Si", 0.6667, 0.1667, 0.4146], ["Si", 0.8333, 0.5, 0.4146], ["Si", 0.0, 0.8333, 0.4146], ["Si", 0.0, 0.3333, 0.4146], ["C", 1.0, 0.5, 0.4016], ["C", 0.1667, 0.8333, 0.4016], ["C", 0.0, 0.0, 0.4016], ["C", 0.1667, 0.3333, 0.4016], ["C", 0.3333, 0.6667, 0.4016], ["C", 0.3333, 0.1667, 0.4016], ["C", 0.5, 0.5, 0.4016], ["C", 0.6667, 0.8333, 0.4016], ["C", 0.5, 1.0, 0.4016], ["C", 0.6667, 0.3333, 0.4016], ["C", 0.8333, 0.6667, 0.4016], ["C", 0.8333, 0.1667, 0.4016], ["Si", 1.0, 0.5, 0.362], ["Si", 0.1667, 0.8333, 0.362], ["Si", 0.0, 0.0, 0.362], ["Si", 0.1667, 0.3333, 0.362], ["Si", 0.3333, 0.6667, 0.362], ["Si", 0.3333, 0.1667, 0.362], ["Si", 0.5, 0.5, 0.362], ["Si", 0.6667, 0.8333, 0.362], ["Si", 0.5, 1.0, 0.362], ["Si", 0.6667, 0.3333, 0.362], ["Si", 0.8333, 0.6667, 0.362], ["Si", 0.8333, 0.1667, 0.362], ["C", 0.1667, 0.6667, 0.3488], ["C", 0.3333, 0.0, 0.3488], ["C", 0.1667, 0.1667, 0.3488], ["C", 0.3333, 0.5, 0.3488], ["C", 0.5, 0.8333, 0.3488], ["C", 0.5, 0.3333, 0.3488], ["C", 0.6667, 0.6667, 0.3488], ["C", 0.8333, 0.0, 0.3488], ["C", 0.6667, 0.1667, 0.3488], ["C", 0.8333, 0.5, 0.3488], ["C", 0.0, 0.8333, 0.3488], ["C", 0.0, 0.3333, 0.3488], ["H", 0.1667, 0.6667, 0.3265], ["H", 0.3333, 0.0, 0.3265], ["H", 0.1667, 0.1667, 0.3265], ["H", 0.3333, 0.5, 0.3265], ["H", 0.5, 0.8333, 0.3265], ["H", 0.5, 0.3333, 0.3265], ["H", 0.6667, 0.6667, 0.3265], ["H", 0.8333, 0.0, 0.3265], ["H", 0.6667, 0.1667, 0.3265], ["H", 0.8333, 0.5, 0.3265], ["H", 0.0, 0.8333, 0.3265], ["H", 0.0, 0.3333, 0.3265], ["Si", 0.9986, 0.5007, 0.9991], ["Si", 0.1649, 0.8323, 0.9999], ["Si", 0.0006, 0.0013, 1.0], ["Si", 0.1709, 0.3367, 0.9992], ["Si", 0.336, 0.669, 0.0002], ["Si", 0.3336, 0.1695, 0.9992], ["Si", 0.5025, 0.5018, 0.0033], ["Si", 0.6666, 0.8339, 0.9993], ["Si", 0.4938, 0.9998, 0.9994], ["Si", 0.6654, 0.3355, 0.9995], ["Si", 0.8341, 0.667, 0.9982], ["Si", 0.8295, 0.1659, 0.9966], ["C", 0.1673, 0.6664, 0.0129], ["C", 0.3298, 0.0012, 0.0133], ["C", 0.1668, 0.1692, 0.0129], ["C", 0.3338, 0.5018, 0.0136], ["C", 0.5009, 0.8349, 0.013], ["C", 0.4991, 0.3335, 0.0137], ["C", 0.6696, 0.6694, 0.0132], ["C", 0.8329, 0.0016, 0.0122], ["C", 0.665, 0.1668, 0.0123], ["C", 0.8337, 0.5019, 0.0129], ["C", 0.9988, 0.8336, 0.0129], ["C", 1.0, 0.3329, 0.0115], ["Si", 0.1667, 0.6666, 0.0523], ["Si", 0.3326, 0.0003, 0.0523], ["Si", 0.1665, 0.1669, 0.0523], ["Si", 0.3332, 0.5001, 0.053], ["Si", 0.5004, 0.8339, 0.0523], ["Si", 0.4998, 0.333, 0.0529], ["Si", 0.6675, 0.6672, 0.0527], ["Si", 0.8331, 0.0007, 0.0519], ["Si", 0.6668, 0.1666, 0.0518], ["Si", 0.8337, 0.5006, 0.0521], ["Si", 0.9996, 0.8332, 0.0522], ["Si", 0.9995, 0.3327, 0.0516], ["C", 0.1667, 0.5, 0.0656], ["C", 0.3333, 0.8333, 0.0656], ["C", 0.1667, 1.0, 0.0656], ["C", 0.3333, 0.3333, 0.0656], ["C", 0.5, 0.6667, 0.0656], ["C", 0.5, 0.1667, 0.0656], ["C", 0.6667, 0.5, 0.0656], ["C", 0.8333, 0.8333, 0.0656], ["C", 0.6667, 1.0, 0.0656], ["C", 0.8333, 0.3333, 0.0656], ["C", 0.0, 0.6667, 0.0656], ["C", 0.0, 0.1667, 0.0656], ["Si", 0.1667, 0.5, 0.1052], ["Si", 0.3333, 0.8333, 0.1052], ["Si", 0.1667, 1.0, 0.1052], ["Si", 0.3333, 0.3333, 0.1052], ["Si", 0.5, 0.6667, 0.1052], ["Si", 0.5, 0.1667, 0.1052], ["Si", 0.6667, 0.5, 0.1052], ["Si", 0.8333, 0.8333, 0.1052], ["Si", 0.6667, 1.0, 0.1052], ["Si", 0.8333, 0.3333, 0.1052], ["Si", 0.0, 0.6667, 0.1052], ["Si", 0.0, 0.1667, 0.1052], ["C", 0.1667, 0.6667, 0.1183], ["C", 0.3333, 0.0, 0.1183], ["C", 0.1667, 0.1667, 0.1183], ["C", 0.3333, 0.5, 0.1183], ["C", 0.5, 0.8333, 0.1183], ["C", 0.5, 0.3333, 0.1183], ["C", 0.6667, 0.6667, 0.1183], ["C", 0.8333, 0.0, 0.1183], ["C", 0.6667, 0.1667, 0.1183], ["C", 0.8333, 0.5, 0.1183], ["C", 0.0, 0.8333, 0.1183], ["C", 0.0, 0.3333, 0.1183], ["Si", 0.1667, 0.6667, 0.1578], ["Si", 0.3333, 0.0, 0.1578], ["Si", 0.1667, 0.1667, 0.1578], ["Si", 0.3333, 0.5, 0.1578], ["Si", 0.5, 0.8333, 0.1578], ["Si", 0.5, 0.3333, 0.1578], ["Si", 0.6667, 0.6667, 0.1578], ["Si", 0.8333, 0.0, 0.1578], ["Si", 0.6667, 0.1667, 0.1578], ["Si", 0.8333, 0.5, 0.1578], ["Si", 0.0, 0.8333, 0.1578], ["Si", 0.0, 0.3333, 0.1578], ["C", 1.0, 0.5, 0.1708], ["C", 0.1667, 0.8333, 0.1708], ["C", 0.0, 0.0, 0.1708], ["C", 0.1667, 0.3333, 0.1708], ["C", 0.3333, 0.6667, 0.1708], ["C", 0.3333, 0.1667, 0.1708], ["C", 0.5, 0.5, 0.1708], ["C", 0.6667, 0.8333, 0.1708], ["C", 0.5, 1.0, 0.1708], ["C", 0.6667, 0.3333, 0.1708], ["C", 0.8333, 0.6667, 0.1708], ["C", 0.8333, 0.1667, 0.1708], ["Si", 1.0, 0.5, 0.2103], ["Si", 0.1667, 0.8333, 0.2103], ["Si", 0.0, 0.0, 0.2103], ["Si", 0.1667, 0.3333, 0.2103], ["Si", 0.3333, 0.6667, 0.2103], ["Si", 0.3333, 0.1667, 0.2103], ["Si", 0.5, 0.5, 0.2103], ["Si", 0.6667, 0.8333, 0.2103], ["Si", 0.5, 1.0, 0.2103], ["Si", 0.6667, 0.3333, 0.2103], ["Si", 0.8333, 0.6667, 0.2103], ["Si", 0.8333, 0.1667, 0.2103], ["C", 0.1667, 0.6667, 0.2235], ["C", 0.3333, 0.0, 0.2235], ["C", 0.1667, 0.1667, 0.2235], ["C", 0.3333, 0.5, 0.2235], ["C", 0.5, 0.8333, 0.2235], ["C", 0.5, 0.3333, 0.2235], ["C", 0.6667, 0.6667, 0.2235], ["C", 0.8333, 0.0, 0.2235], ["C", 0.6667, 0.1667, 0.2235], ["C", 0.8333, 0.5, 0.2235], ["C", 0.0, 0.8333, 0.2235], ["C", 0.0, 0.3333, 0.2235], ["H", 0.1667, 0.6667, 0.2459], ["H", 0.3333, 0.0, 0.2459], ["H", 0.1667, 0.1667, 0.2459], ["H", 0.3333, 0.5, 0.2459], ["H", 0.5, 0.8333, 0.2459], ["H", 0.5, 0.3333, 0.2459], ["H", 0.6667, 0.6667, 0.2459], ["H", 0.8333, 0.0, 0.2459], ["H", 0.6667, 0.1667, 0.2459], ["H", 0.8333, 0.5, 0.2459], ["H", 0.0, 0.8333, 0.2459], ["H", 0.0, 0.3333, 0.2459], ["Dy", 0.0493, 0.9227, 0.6968], ["O", 0.9008, 0.7414, 0.7223], ["O", 0.6502, 0.8266, 0.6078], ["Dy", 0.4689, 0.6397, 0.6401], ["O", 0.7718, 0.6778, 0.7909], ["O", 0.831, 0.6975, 0.6061], ["O", 0.7362, 0.1528, 0.6793], ["O", 0.1581, 0.8223, 0.9659], ["N", 0.961, 0.0644, 0.7306], ["O", 0.7241, 0.9536, 0.781], ["Dy", 0.7939, 0.4824, 0.7729], ["Dy", 0.8106, 0.1507, 0.7396], ["O", 0.3764, 0.2587, 0.7893], ["N", 0.2709, 0.4541, 0.6642], ["Dy", 0.1678, 0.803, 0.7503], ["O", 0.5519, 0.2302, 0.8457], ["Dy", 0.6673, 0.7734, 0.8152], ["Dy", 0.5036, 0.3408, 0.637], ["O", 0.6679, 0.3386, 0.6079], ["N", 0.4116, 0.0964, 0.6556], ["O", 0.0149, 0.3909, 0.9132], ["O", 0.8379, 0.2893, 0.7766], ["Dy", 0.6782, 0.1341, 0.8649], ["O", 0.0747, 0.9368, 0.7726], ["Dy", 0.679, 0.1693, 0.6349], ["Dy", 0.8314, 0.8514, 0.7528], ["N", 0.8957, 0.943, 0.8304], ["O", 0.3402, 0.6593, 0.966], ["N", 0.3513, 0.9032, 0.7847], ["Dy", 0.2489, 0.694, 0.806], ["N", 0.0083, 0.3639, 0.7181], ["O", 0.4297, 0.6516, 0.7974], ["Dy", 0.3872, 0.0871, 0.8122], ["N", 0.8239, 0.163, 0.9604], ["O", 0.3326, 0.1759, 0.9655], ["Dy", 0.1757, 0.1579, 0.7588], ["O", 0.5723, 0.0118, 0.7267], ["N", 0.3203, 0.5968, 0.9065], ["Dy", 0.6903, 0.6025, 0.7024], ["O", 0.7282, 0.437, 0.7297], ["Dy", 0.5247, 0.7037, 0.8819], ["O", 0.9875, 0.8193, 0.6555], ["Dy", 0.3417, 0.8731, 0.6369], ["O", 0.6678, 0.8294, 0.9651], ["Dy", 0.8385, 0.8357, 0.9359], ["Dy", 0.2875, 0.8404, 0.8699], ["Dy", 0.0838, 0.4525, 0.7601], ["O", 0.2626, 0.1656, 0.7152], ["O", 0.6784, 0.7558, 0.6661], ["Dy", 0.2082, 0.0021, 0.9375], ["O", 0.5396, 0.5115, 0.9059], ["N", 0.2225, 0.8618, 0.7036], ["Dy", 0.0854, 0.3967, 0.6314], ["O", 0.6599, 0.3442, 0.9664], ["O", 0.0383, 0.0883, 0.6644], ["Dy", 0.8428, 0.8932, 0.634], ["O", 0.0023, 0.5147, 0.6065], ["O", 0.5106, 0.0002, 0.6071], ["N", 0.8658, 0.187, 0.6126], ["N", 0.0273, 0.6229, 0.7837], ["Dy", 0.6327, 0.8997, 0.6929], ["Dy", 0.9078, 0.1555, 0.8083], ["Dy", 0.1279, 0.4303, 0.8735], ["O", 0.4272, 0.7879, 0.6686], ["Dy", 0.4919, 0.3779, 0.8695], ["O", 0.1866, 0.6272, 0.8502], ["O", 0.1724, 0.8514, 0.6079], ["Dy", 0.177, 0.6476, 0.9365], ["O", 0.6854, 0.8565, 0.9092], ["Dy", 0.1815, 0.0473, 0.6346], ["O", 0.1944, 0.3498, 0.9646], ["Dy", 0.2231, 0.6278, 0.6954], ["Dy", 0.4151, 0.0774, 0.7021], ["N", 0.3288, 0.2077, 0.6069], ["O", 0.4725, 0.986, 0.9662], ["Dy", 0.0229, 0.2044, 0.9363], ["N", 0.2621, 0.6556, 0.742], ["Dy", 0.4902, 0.8165, 0.7569], ["O", 0.5076, 0.5124, 0.6079], ["O", 0.8306, 0.6751, 0.9644], ["Dy", 0.0769, 0.0626, 0.8627], ["Dy", 0.9028, 0.6016, 0.638], ["O", 0.0133, 0.0097, 0.6043], ["O", 0.0253, 0.5187, 0.6641], ["Dy", 0.0032, 0.8189, 0.811], ["Dy", 0.8015, 0.3444, 0.9358], ["O", 0.0063, 0.0049, 0.9654], ["O", 0.9207, 0.2413, 0.8513], ["N", 0.0482, 0.0378, 0.9098], ["Dy", 0.6196, 0.9879, 0.9364], ["O", 0.2142, 0.835, 0.9109], ["N", 0.6258, 0.7556, 0.7271], ["N", 0.1971, 0.9513, 0.8422], ["N", 0.1272, 0.3036, 0.7889], ["Dy", 0.8339, 0.3853, 0.6937], ["Dy", 0.3396, 0.415, 0.8105], ["O", 0.2598, 0.3132, 0.8563], ["O", 0.9967, 0.5033, 0.9651], ["O", 0.5445, 0.5713, 0.8453], ["O", 0.3246, 0.6676, 0.609], ["Dy", 0.4079, 0.5182, 0.9411], ["Dy", 0.1299, 0.2611, 0.695], ["N", 0.71, 0.4639, 0.6661], ["O", 0.5147, 0.8914, 0.8589], ["N", 0.6533, 0.1671, 0.9072]]}, "structure_after_r2scan": {"lattice_angstrom": [[9.228, 5.328, 0.0], [-9.228, 5.328, 0.0], [0.0, 0.0, 47.88]], "sites_fractional": [["Si", 0.0016, 0.5067, 0.5726], ["Si", 0.1682, 0.8392, 0.5729], ["Si", 0.9978, 0.9992, 0.571], ["Si", 0.1686, 0.3317, 0.565], ["Si", 0.3307, 0.6677, 0.5739], ["Si", 0.3332, 0.1754, 0.5731], ["Si", 0.5046, 0.5006, 0.5736], ["Si", 0.6626, 0.832, 0.5739], ["Si", 0.5013, 0.0006, 0.5727], ["Si", 0.6659, 0.3335, 0.5734], ["Si", 0.8321, 0.6715, 0.5725], ["Si", 0.8398, 0.1696, 0.5768], ["C", 0.168, 0.6709, 0.5597], ["C", 0.3357, 0.0052, 0.56], ["C", 0.1638, 0.1644, 0.5573], ["C", 0.336, 0.5022, 0.5604], ["C", 0.4973, 0.832, 0.5599], ["C", 0.5028, 0.3364, 0.5592], ["C", 0.6653, 0.6684, 0.5594], ["C", 0.8307, 0.0007, 0.5604], ["C", 0.6706, 0.1683, 0.5609], ["C", 0.8327, 0.5019, 0.5602], ["C", 0.0008, 0.8342, 0.5588], ["C", 0.002, 0.3372, 0.5602], ["Si", 0.1672, 0.6683, 0.5202], ["Si", 0.3341, 0.0012, 0.5204], ["Si", 0.1659, 0.1654, 0.5185], ["Si", 0.3346, 0.501, 0.5195], ["Si", 0.4993, 0.833, 0.5203], ["Si", 0.5013, 0.3339, 0.5201], ["Si", 0.6666, 0.6668, 0.5202], ["Si", 0.8316, 0.9998, 0.5206], ["Si", 0.6673, 0.1664, 0.5209], ["Si", 0.8328, 0.5006, 0.5204], ["Si", 0.9999, 0.833, 0.5198], ["Si", 0.9994, 0.3332, 0.5195], ["C", 0.1667, 0.5, 0.5067], ["C", 0.3333, 0.8333, 0.5067], ["C", 0.1667, 1.0, 0.5067], ["C", 0.3333, 0.3333, 0.5067], ["C", 0.5, 0.6667, 0.5067], ["C", 0.5, 0.1667, 0.5067], ["C", 0.6667, 0.5, 0.5067], ["C", 0.8333, 0.8333, 0.5067], ["C", 0.6667, 1.0, 0.5067], ["C", 0.8333, 0.3333, 0.5067], ["C", 0.0, 0.6667, 0.5067], ["C", 0.0, 0.1667, 0.5067], ["Si", 0.1667, 0.5, 0.4672], ["Si", 0.3333, 0.8333, 0.4672], ["Si", 0.1667, 1.0, 0.4672], ["Si", 0.3333, 0.3333, 0.4672], ["Si", 0.5, 0.6667, 0.4672], ["Si", 0.5, 0.1667, 0.4672], ["Si", 0.6667, 0.5, 0.4672], ["Si", 0.8333, 0.8333, 0.4672], ["Si", 0.6667, 1.0, 0.4672], ["Si", 0.8333, 0.3333, 0.4672], ["Si", 0.0, 0.6667, 0.4672], ["Si", 0.0, 0.1667, 0.4672], ["C", 0.1667, 0.6667, 0.454], ["C", 0.3333, 0.0, 0.454], ["C", 0.1667, 0.1667, 0.454], ["C", 0.3333, 0.5, 0.454], ["C", 0.5, 0.8333, 0.454], ["C", 0.5, 0.3333, 0.454], ["C", 0.6667, 0.6667, 0.454], ["C", 0.8333, 0.0, 0.454], ["C", 0.6667, 0.1667, 0.454], ["C", 0.8333, 0.5, 0.454], ["C", 0.0, 0.8333, 0.454], ["C", 0.0, 0.3333, 0.454], ["Si", 0.1667, 0.6667, 0.4146], ["Si", 0.3333, 0.0, 0.4146], ["Si", 0.1667, 0.1667, 0.4146], ["Si", 0.3333, 0.5, 0.4146], ["Si", 0.5, 0.8333, 0.4146], ["Si", 0.5, 0.3333, 0.4146], ["Si", 0.6667, 0.6667, 0.4146], ["Si", 0.8333, 0.0, 0.4146], ["Si", 0.6667, 0.1667, 0.4146], ["Si", 0.8333, 0.5, 0.4146], ["Si", 0.0, 0.8333, 0.4146], ["Si", 0.0, 0.3333, 0.4146], ["C", 1.0, 0.5, 0.4016], ["C", 0.1667, 0.8333, 0.4016], ["C", 0.0, 0.0, 0.4016], ["C", 0.1667, 0.3333, 0.4016], ["C", 0.3333, 0.6667, 0.4016], ["C", 0.3333, 0.1667, 0.4016], ["C", 0.5, 0.5, 0.4016], ["C", 0.6667, 0.8333, 0.4016], ["C", 0.5, 1.0, 0.4016], ["C", 0.6667, 0.3333, 0.4016], ["C", 0.8333, 0.6667, 0.4016], ["C", 0.8333, 0.1667, 0.4016], ["Si", 1.0, 0.5, 0.362], ["Si", 0.1667, 0.8333, 0.362], ["Si", 0.0, 0.0, 0.362], ["Si", 0.1667, 0.3333, 0.362], ["Si", 0.3333, 0.6667, 0.362], ["Si", 0.3333, 0.1667, 0.362], ["Si", 0.5, 0.5, 0.362], ["Si", 0.6667, 0.8333, 0.362], ["Si", 0.5, 1.0, 0.362], ["Si", 0.6667, 0.3333, 0.362], ["Si", 0.8333, 0.6667, 0.362], ["Si", 0.8333, 0.1667, 0.362], ["C", 0.1667, 0.6667, 0.3488], ["C", 0.3333, 0.0, 0.3488], ["C", 0.1667, 0.1667, 0.3488], ["C", 0.3333, 0.5, 0.3488], ["C", 0.5, 0.8333, 0.3488], ["C", 0.5, 0.3333, 0.3488], ["C", 0.6667, 0.6667, 0.3488], ["C", 0.8333, 0.0, 0.3488], ["C", 0.6667, 0.1667, 0.3488], ["C", 0.8333, 0.5, 0.3488], ["C", 0.0, 0.8333, 0.3488], ["C", 0.0, 0.3333, 0.3488], ["H", 0.1667, 0.6667, 0.3265], ["H", 0.3333, 0.0, 0.3265], ["H", 0.1667, 0.1667, 0.3265], ["H", 0.3333, 0.5, 0.3265], ["H", 0.5, 0.8333, 0.3265], ["H", 0.5, 0.3333, 0.3265], ["H", 0.6667, 0.6667, 0.3265], ["H", 0.8333, 0.0, 0.3265], ["H", 0.6667, 0.1667, 0.3265], ["H", 0.8333, 0.5, 0.3265], ["H", 0.0, 0.8333, 0.3265], ["H", 0.0, 0.3333, 0.3265], ["Si", 0.9974, 0.4967, 0.9989], ["Si", 0.1631, 0.8281, 0.9996], ["Si", 0.9994, 0.998, 0.0001], ["Si", 0.1691, 0.3326, 0.9992], ["Si", 0.3369, 0.6683, 0.9998], ["Si", 0.3304, 0.1649, 0.9987], ["Si", 0.5017, 0.4981, 0.0085], ["Si", 0.6667, 0.8328, 0.9998], ["Si", 0.4932, 0.998, 0.9991], ["Si", 0.6663, 0.3326, 0.9991], ["Si", 0.8336, 0.6628, 0.9984], ["Si", 0.8285, 0.1612, 0.9965], ["C", 0.167, 0.6631, 0.0125], ["C", 0.3288, 0.9983, 0.0129], ["C", 0.166, 0.1664, 0.0128], ["C", 0.3338, 0.4996, 0.0133], ["C", 0.5006, 0.8335, 0.0128], ["C", 0.4983, 0.3297, 0.0133], ["C", 0.6682, 0.6663, 0.0132], ["C", 0.8326, 0.9987, 0.0126], ["C", 0.6644, 0.1644, 0.012], ["C", 0.833, 0.4986, 0.0128], ["C", 0.9979, 0.8304, 0.0128], ["C", 0.9993, 0.3299, 0.0113], ["Si", 0.1668, 0.6664, 0.0521], ["Si", 0.332, 0.9995, 0.0521], ["Si", 0.1658, 0.1659, 0.0522], ["Si", 0.3325, 0.4998, 0.0535], ["Si", 0.5002, 0.8342, 0.0522], ["Si", 0.4996, 0.3316, 0.0533], ["Si", 0.668, 0.6674, 0.0533], ["Si", 0.833, 0.0006, 0.052], ["Si", 0.667, 0.1662, 0.0516], ["Si", 0.834, 0.4999, 0.052], ["Si", 0.9998, 0.8325, 0.0521], ["Si", 0.9989, 0.3316, 0.0515], ["C", 0.1667, 0.5, 0.0656], ["C", 0.3333, 0.8333, 0.0656], ["C", 0.1667, 1.0, 0.0656], ["C", 0.3333, 0.3333, 0.0656], ["C", 0.5, 0.6667, 0.0656], ["C", 0.5, 0.1667, 0.0656], ["C", 0.6667, 0.5, 0.0656], ["C", 0.8333, 0.8333, 0.0656], ["C", 0.6667, 1.0, 0.0656], ["C", 0.8333, 0.3333, 0.0656], ["C", 0.0, 0.6667, 0.0656], ["C", 0.0, 0.1667, 0.0656], ["Si", 0.1667, 0.5, 0.1052], ["Si", 0.3333, 0.8333, 0.1052], ["Si", 0.1667, 1.0, 0.1052], ["Si", 0.3333, 0.3333, 0.1052], ["Si", 0.5, 0.6667, 0.1052], ["Si", 0.5, 0.1667, 0.1052], ["Si", 0.6667, 0.5, 0.1052], ["Si", 0.8333, 0.8333, 0.1052], ["Si", 0.6667, 1.0, 0.1052], ["Si", 0.8333, 0.3333, 0.1052], ["Si", 0.0, 0.6667, 0.1052], ["Si", 0.0, 0.1667, 0.1052], ["C", 0.1667, 0.6667, 0.1183], ["C", 0.3333, 0.0, 0.1183], ["C", 0.1667, 0.1667, 0.1183], ["C", 0.3333, 0.5, 0.1183], ["C", 0.5, 0.8333, 0.1183], ["C", 0.5, 0.3333, 0.1183], ["C", 0.6667, 0.6667, 0.1183], ["C", 0.8333, 0.0, 0.1183], ["C", 0.6667, 0.1667, 0.1183], ["C", 0.8333, 0.5, 0.1183], ["C", 0.0, 0.8333, 0.1183], ["C", 0.0, 0.3333, 0.1183], ["Si", 0.1667, 0.6667, 0.1578], ["Si", 0.3333, 0.0, 0.1578], ["Si", 0.1667, 0.1667, 0.1578], ["Si", 0.3333, 0.5, 0.1578], ["Si", 0.5, 0.8333, 0.1578], ["Si", 0.5, 0.3333, 0.1578], ["Si", 0.6667, 0.6667, 0.1578], ["Si", 0.8333, 0.0, 0.1578], ["Si", 0.6667, 0.1667, 0.1578], ["Si", 0.8333, 0.5, 0.1578], ["Si", 0.0, 0.8333, 0.1578], ["Si", 0.0, 0.3333, 0.1578], ["C", 1.0, 0.5, 0.1708], ["C", 0.1667, 0.8333, 0.1708], ["C", 0.0, 0.0, 0.1708], ["C", 0.1667, 0.3333, 0.1708], ["C", 0.3333, 0.6667, 0.1708], ["C", 0.3333, 0.1667, 0.1708], ["C", 0.5, 0.5, 0.1708], ["C", 0.6667, 0.8333, 0.1708], ["C", 0.5, 1.0, 0.1708], ["C", 0.6667, 0.3333, 0.1708], ["C", 0.8333, 0.6667, 0.1708], ["C", 0.8333, 0.1667, 0.1708], ["Si", 1.0, 0.5, 0.2103], ["Si", 0.1667, 0.8333, 0.2103], ["Si", 0.0, 0.0, 0.2103], ["Si", 0.1667, 0.3333, 0.2103], ["Si", 0.3333, 0.6667, 0.2103], ["Si", 0.3333, 0.1667, 0.2103], ["Si", 0.5, 0.5, 0.2103], ["Si", 0.6667, 0.8333, 0.2103], ["Si", 0.5, 1.0, 0.2103], ["Si", 0.6667, 0.3333, 0.2103], ["Si", 0.8333, 0.6667, 0.2103], ["Si", 0.8333, 0.1667, 0.2103], ["C", 0.1667, 0.6667, 0.2235], ["C", 0.3333, 0.0, 0.2235], ["C", 0.1667, 0.1667, 0.2235], ["C", 0.3333, 0.5, 0.2235], ["C", 0.5, 0.8333, 0.2235], ["C", 0.5, 0.3333, 0.2235], ["C", 0.6667, 0.6667, 0.2235], ["C", 0.8333, 0.0, 0.2235], ["C", 0.6667, 0.1667, 0.2235], ["C", 0.8333, 0.5, 0.2235], ["C", 0.0, 0.8333, 0.2235], ["C", 0.0, 0.3333, 0.2235], ["H", 0.1667, 0.6667, 0.2459], ["H", 0.3333, 0.0, 0.2459], ["H", 0.1667, 0.1667, 0.2459], ["H", 0.3333, 0.5, 0.2459], ["H", 0.5, 0.8333, 0.2459], ["H", 0.5, 0.3333, 0.2459], ["H", 0.6667, 0.6667, 0.2459], ["H", 0.8333, 0.0, 0.2459], ["H", 0.6667, 0.1667, 0.2459], ["H", 0.8333, 0.5, 0.2459], ["H", 0.0, 0.8333, 0.2459], ["H", 0.0, 0.3333, 0.2459], ["Dy", 0.0486, 0.8939, 0.6964], ["O", 0.8963, 0.714, 0.721], ["O", 0.6514, 0.8204, 0.6081], ["Dy", 0.4614, 0.6229, 0.6399], ["O", 0.7751, 0.6488, 0.7911], ["O", 0.8297, 0.6837, 0.6064], ["O", 0.7152, 0.124, 0.6792], ["O", 0.1532, 0.813, 0.9656], ["N", 0.961, 0.0371, 0.731], ["O", 0.7238, 0.9232, 0.7809], ["Dy", 0.7923, 0.4517, 0.7737], ["Dy", 0.8042, 0.1176, 0.7407], ["O", 0.3734, 0.2258, 0.7897], ["N", 0.2675, 0.429, 0.6628], ["Dy", 0.1719, 0.7763, 0.7509], ["O", 0.5496, 0.1992, 0.846], ["Dy", 0.6707, 0.7426, 0.8149], ["Dy", 0.4917, 0.3269, 0.638], ["O", 0.662, 0.3322, 0.6082], ["N", 0.4009, 0.0796, 0.6548], ["O", 0.0133, 0.3779, 0.9133], ["O", 0.8358, 0.2584, 0.7773], ["Dy", 0.6775, 0.1072, 0.865], ["O", 0.0768, 0.9103, 0.7725], ["Dy", 0.671, 0.159, 0.6351], ["Dy", 0.8325, 0.8235, 0.7526], ["N", 0.8967, 0.9145, 0.8296], ["O", 0.3452, 0.6556, 0.9656], ["N", 0.3452, 0.8673, 0.7863], ["Dy", 0.2446, 0.6564, 0.806], ["N", 0.9973, 0.3298, 0.718], ["O", 0.4292, 0.6191, 0.797], ["Dy", 0.3856, 0.0573, 0.813], ["N", 0.8217, 0.1518, 0.9601], ["O", 0.3297, 0.1724, 0.965], ["Dy", 0.1749, 0.1294, 0.7584], ["O", 0.5658, 0.979, 0.7277], ["N", 0.3161, 0.57, 0.9069], ["Dy", 0.6847, 0.5762, 0.7029], ["O", 0.7261, 0.4122, 0.7306], ["Dy", 0.5198, 0.6771, 0.8814], ["O", 0.9834, 0.79, 0.6554], ["Dy", 0.3357, 0.8576, 0.6368], ["O", 0.6697, 0.8242, 0.9658], ["Dy", 0.8399, 0.8284, 0.9368], ["Dy", 0.2845, 0.8164, 0.8696], ["Dy", 0.0807, 0.4224, 0.7594], ["O", 0.2604, 0.1366, 0.7146], ["O", 0.6676, 0.7244, 0.6661], ["Dy", 0.216, 0.9912, 0.9372], ["O", 0.53, 0.4834, 0.9054], ["N", 0.2217, 0.8336, 0.7031], ["Dy", 0.0759, 0.3835, 0.6321], ["O", 0.6588, 0.3383, 0.9659], ["O", 0.0255, 0.0578, 0.6649], ["Dy", 0.8377, 0.863, 0.6348], ["O", 0.0079, 0.512, 0.6066], ["O", 0.5058, 0.9918, 0.6072], ["N", 0.8649, 0.1898, 0.6123], ["N", 0.0269, 0.5926, 0.7825], ["Dy", 0.6271, 0.8739, 0.6929], ["Dy", 0.9069, 0.128, 0.8082], ["Dy", 0.1224, 0.4026, 0.8735], ["O", 0.4224, 0.7695, 0.6687], ["Dy", 0.4879, 0.3504, 0.8693], ["O", 0.1822, 0.6002, 0.8506], ["O", 0.1742, 0.8491, 0.6073], ["Dy", 0.1745, 0.6286, 0.9364], ["O", 0.6708, 0.8236, 0.9106], ["Dy", 0.1755, 0.0336, 0.634], ["O", 0.1963, 0.3487, 0.9647], ["Dy", 0.2189, 0.6076, 0.6952], ["Dy", 0.4123, 0.0506, 0.7012], ["N", 0.317, 0.2021, 0.6068], ["O", 0.4714, 0.9835, 0.9657], ["Dy", 0.0257, 0.1934, 0.9371], ["N", 0.2608, 0.6256, 0.7411], ["Dy", 0.4891, 0.7821, 0.7572], ["O", 0.5068, 0.5029, 0.6077], ["O", 0.8239, 0.6657, 0.9647], ["Dy", 0.0764, 0.0417, 0.8621], ["Dy", 0.8872, 0.5712, 0.6381], ["O", 0.0032, 0.9987, 0.6047], ["O", 0.0112, 0.4862, 0.664], ["Dy", 0.0073, 0.794, 0.8109], ["Dy", 0.7988, 0.3271, 0.9359], ["O", 0.0041, 0.0007, 0.9657], ["O", 0.9234, 0.2125, 0.8513], ["N", 0.0508, 0.0248, 0.9097], ["Dy", 0.6138, 0.9697, 0.9367], ["O", 0.2264, 0.8217, 0.9113], ["N", 0.6255, 0.7301, 0.7271], ["N", 0.1963, 0.9311, 0.8427], ["N", 0.1264, 0.2751, 0.7885], ["Dy", 0.8229, 0.3544, 0.6945], ["Dy", 0.3378, 0.3834, 0.8104], ["O", 0.259, 0.289, 0.8557], ["O", 0.993, 0.4936, 0.9648], ["O", 0.5456, 0.5441, 0.8454], ["O", 0.3226, 0.6587, 0.6086], ["Dy", 0.4094, 0.5085, 0.9404], ["Dy", 0.1221, 0.2319, 0.6952], ["N", 0.6987, 0.4309, 0.6663], ["O", 0.5097, 0.8674, 0.8602], ["N", 0.6565, 0.1473, 0.907]]}, "definitions": "The barrier for holes is the channel's valence edge less the insulator's, and that for electrons is the insulator's conduction edge less the channel's. By our own rule, the glass's valence edge passes over one filled level for every 20 anions, which in oxides usually puts it 0.2 to 0.7 eV under the highest, and with nitrogen can put it further. Its conduction edge passes over up to as many empty levels that are spread over fewer than ten atoms.", "run_times": ["r²SCAN and HSE06 on the channel's crystal in our DFT code (8 atoms): 8 s on 16 vCPUs (Intel Xeon).", "melt, quench and vibrations of the glass with PET-MAD, 6 runs (99 atoms): 1,450 to 2,124 s each on 4 vCPUs (AMD EPYC).", "r²SCAN relaxation of the glass in our DFT code, 6 runs (99 atoms): 302 to 860 s each on 16 vCPUs (Intel Xeon).", "levels of the glass in our DFT code, once with HSE06 and twice with dielectric-dependent PBE0, 6 runs (99 atoms): 347 to 723 s each on 16 vCPUs (Intel Xeon).", "melt and quench of the insulator on the channel with PET-MAD, 10 runs (273 atoms): 664 to 1,235 s each on 16 vCPUs (AMD EPYC, Intel Xeon).", "r²SCAN relaxation of the stack in our DFT code, 10 runs (369 atoms): 326 to 943 s each on 16 vCPUs (Intel Xeon)."]}